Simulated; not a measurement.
{"subject": "A step of wet etching: the Si–H bond of Si(SiH₃)₃–H, attacked in water by HO₂⁻, as an oxidant, with 3 further water molecules", "context": "The cluster is a free molecule that stands for one site of silicon, with no lattice to hold it. The etchant is met in the SC-1 clean. Clusters and etchants are crossed systematically, so this needn't be a workable etch, and one step's rate isn't a film's etch rate.", "cluster_smiles": "[SiH3][Si:1]([SiH3])([SiH3])[H:2]", "etchant_smiles": "[O-:3][OH:4]", "numbered_atoms": "1 is the centre, 2 leaves it, and 3 or an atom like it attacks, and parts from 4. Protons on N, O, S and halogens are free to move, so the names are of the starting forms.", "total_charge": -1, "method": {"search": "A learned potential (OrbMol-v2), with a correction for the solvent that we fitted to DFT, searched at random for the complexes, intermediates and saddles, with protons passing directly or by way of the other molecules. It kept only paths on which the named etchant breaks the named bond, though a water may bind the centre too, and which leave the cluster's other bonds whole. So an attack by another of the molecules, on another bond or on a capping group may be faster. Most of that search ran on a quicker network that we taught to copy the potential, which then refined the lowest. All structures are closed shells, so no path by way of radicals, or of the solid's own electrons and holes, was searched.", "structures_and_vibrations": "B3LYP-D4 in PySCF, in a C-PCM continuum of water with SMD's radii (but at least 2 Å for metals), then converged the lowest candidates, followed each saddle downhill to both its ends by relaxations in short steps, and gave the vibrations, by differences of its forces. Its basis is def2-SVP on H to F, and def2-TZVP on heavier atoms without the main groups' f functions, with diffuse functions on N, chalcogens and halogens. Every structure, vibration and energy here is from DFT or beyond. ", "energies": "Final energies are single points by PySCF, in the def2-TZVPD basis with density fitting, in SMD's continuum of water at 25 °C, with SMD18's radii for Br and I and at least 2 Å for each metal. Elements past Kr have def2's scalar-relativistic core potentials, and there is no other relativity, no spin–orbit coupling and no counterpoise correction. The second continuum is C-PCM, with 1.2 times the van der Waals radii (1.32 Å for H, and at least 2.4 Å for metals) and no surface tensions. The values in a vacuum are on the same structures. There most ions with two or more negative charges don't bind their last electrons, which only the basis holds in. CCSD(T) is a composite estimate of its basis limit in a vacuum, with ωB97M-V's solvation energy added: Hartree–Fock in quadruple zeta, MP2's correlation extrapolated from triple and quadruple zeta (both by PySCF), and Psi4's DLPNO-CCSD(T) less its local MP2 in triple zeta, with its normal cut-offs, but for a tight one on pairs and looser ones on triples. The bases are jun-cc-pV(n+d)Z for H, B to F and Al to Cl, cc-pwCVnZ for the d block, and aug-cc-pwCVnZ less its highest diffuse shell for the heavier p block, with core potentials from Cu on. The d block's outer cores and the heavier p block's d shells are correlated, and other cores are frozen. On 14 small reactions of ours, the local approximation was 0.014 eV (0.6% of their mean size) from canonical CCSD(T) on average, and at most 0.04 eV (3%), and bound every complex a little too weakly.", "charges_and_bond_orders": "Charges, Wiberg's bond orders (both in intrinsic atomic orbitals) and frontier levels are ωB97M-V's in SMD. Atoms are numbered by their lines in that point's own structure, and angles are in degrees.", "free_energies": "A free energy adds to each method's energy the zero-point and thermal terms of a rigid rotor and harmonic oscillator, with Grimme's free-rotor entropy for soft modes, at 1 mol/L. Each state is the lowest arrangement that was found for it, with no symmetry number or entropy of conformers, so values are for one bond. Changes of conformer and of hydrogen bonds, the moves of protons away from an intermediate's centre or within the reactants' and products' complexes, and a metal's uptake of water are all taken to be fast.", "barriers_and_rates": "The barrier is the largest rise in free energy along the path, from the separate reactants, their complex, or any intermediate that is reached before that rise's top. B3LYP-D4, with estimated thermal terms, judges which minima off the path are so reached. But where such a minimum seemed deep enough to raise the barrier, and its way in lay within about 30 kJ/mol of that top, ωB97M-V at 25 °C settles it for all methods. Every method's barrier is along the path that is lowest by ωB97M-V, which needn't be its own lowest. Rates are Eyring's, with no tunnelling or recrossing. The continuum is that of pure water at 25 °C at every temperature, which is a rough stand-in for a hot or concentrated bath, and its own entropy is counted in the energy. Bringing molecules together costs a gas's entropy here, so a barrier from the separate reactants probably grows too fast with temperature, by roughly 15 kJ/mol in 100 K, and these rates give no reliable activation energy."}, "known_errors": "These calculations missed their check against measurements, in every method. On 31 measured rates of molecules in water, ωB97M-V's barriers are 13 kJ/mol (17%) off on average, which is over a hundredfold in rate. It orders 49 of 53 clearly different pairs of molecules' rates rightly, but its differences are about as far off as the measured ones are large. Against 19 etch rates of Si, Ge and their compounds, each taken as one site's barrier, it's 27 kJ/mol (30%) off, and orders only 16 of 21 clear pairs rightly, so it doesn't predict selectivities. Its 22 activation energies are 30 kJ/mol (51%) too low on average. No molecule tested an oxidation, fluoride's attack on Si, or any bond of Si or Ge but Si–O, and nothing tested HfO₂, ZrO₂, a low-k film or any III–V compound but AlN. For Si–Si and Si–H bonds, ωB97M-V's barriers are 4 kJ/mol (5%) off on average against five etch rates of silicon, in baths with no oxidant. In our oxidations by peroxides, ωB97M-V is on average 14 kJ/mol (about 12% of the barrier) above CCSD(T) at 100 highest saddles whose O–O is over 1.7 Å, by up to 49, but on average level with it at 292 shorter ones. So a barrier with a long O–O is probably too high, and its choice between two mechanisms with unlike O–O lengths is unreliable. The products' complex is the lowest oxidised form that was found, which may lie further steps beyond the last saddle. In our own tests, three new searches in place of the one, with an earlier and less thorough way of following them up, moved 102 barriers by 4 kJ/mol (6%) on average, 13 of them by over 10, and by at most 26. Converging and vibrating the structures again in a triple-zeta basis on every atom moved 21 smaller cases' barriers by 1.2 kJ/mol (1.4%) on average, and by at most 4. The forces leave out the grid's response. Adding it, on a finer grid, moved 34 structures' free energies by 0.3 kJ/mol on average (0.4% of a typical barrier), and by at most 3.", "separate_reactants": {"about": "The zero of every level is the cluster alone at 1 mol/L, and the etchant together with its waters at 1 mol/L, each in the continuum. The etchant's waters are arranged as in a further search, for forms with fewer hydrogen bonds, whose softer vibrations lower the free energy. ", "cluster": {"centre": "Si2", "centre's_charge": -0.0, "centre's_neighbours": [{"atoms": "Si2–H8", "group": "H, which leaves", "length_ang": 1.491, "bond_order": 0.96, "charge": -0.09}, {"atoms": "Si2–Si1", "group": "SiH₃", "length_ang": 2.346, "bond_order": 1.0, "charge": 0.41, "angle_from_the_leaving_atom": 109}, {"atoms": "Si2–Si3", "group": "SiH₃", "length_ang": 2.346, "bond_order": 1.0, "charge": 0.41, "angle_from_the_leaving_atom": 109}, {"atoms": "Si2–Si4", "group": "SiH₃", "length_ang": 2.346, "bond_order": 1.0, "charge": 0.41, "angle_from_the_leaving_atom": 109}], "highest_filled_eV": -9.767, "lowest_empty_eV": 1.078}, "etchant_with_its_waters": {"molecules": "HO₂⁻ + 3 H₂O", "highest_filled_eV": -8.871, "imaginary_modes_counted_as_real_per_cm": ["54i"]}}, "mechanism": "oxidation in several steps", "lowest_path_found": [{"point": "the reactants' complex", "molecules": "Si₄H₁₀ + HO₂⁻ + 3 H₂O", "free_energy_at_25_C_kJ_per_mol": {"ωB97M-V": 33.6, "PBE0-D3(BJ)": 38.9, "r²SCAN-D4": 33.3, "LC-ωPBE-D3(BJ)": 40.2, "CCSD(T)": 40.2, "ωB97M-V in C-PCM": 33.8}, "energy_without_thermal_terms_by_ωB97M-V_kJ_per_mol": -34.3, "centre": "Si2", "centre's_charge": 0.02, "centre's_neighbours": [{"atoms": "Si2–H5", "group": "H, which leaves", "length_ang": 1.498, "bond_order": 0.94, "charge": -0.12}, {"atoms": "Si2–Si1", "group": "SiH₃", "length_ang": 2.34, "bond_order": 1.0, "charge": 0.42, "angle_from_the_leaving_atom": 109}, {"atoms": "Si2–Si3", "group": "SiH₃", "length_ang": 2.342, "bond_order": 1.0, "charge": 0.41, "angle_from_the_leaving_atom": 105}, {"atoms": "Si2–Si4", "group": "SiH₃", "length_ang": 2.339, "bond_order": 1.0, "charge": 0.43, "angle_from_the_leaving_atom": 109}], "imaginary_modes_counted_as_real_per_cm": ["6i"]}, {"point": "saddle 1", "what": "Between the two ends of its descents, Si2–O6 forms.", "unstable_mode_per_cm": "73i", "that_mode_mostly_changes": ["Si2–O6"], "free_energy_at_25_C_kJ_per_mol": {"ωB97M-V": 46.2, "PBE0-D3(BJ)": 53.7, "r²SCAN-D4": 47.3, "LC-ωPBE-D3(BJ)": 57.6, "CCSD(T)": 54.8, "ωB97M-V in C-PCM": 39.8}, "energy_without_thermal_terms_by_ωB97M-V_kJ_per_mol": -25.7, "centre": "Si2", "centre's_charge": 0.13, "centre's_neighbours": [{"atoms": "Si2–H5", "group": "H, which leaves", "length_ang": 1.544, "bond_order": 0.81, "charge": -0.23}, {"atoms": "Si2–Si1", "group": "SiH₃", "length_ang": 2.346, "bond_order": 0.98, "charge": 0.4, "angle_from_the_leaving_atom": 96}, {"atoms": "Si2–Si3", "group": "SiH₃", "length_ang": 2.341, "bond_order": 0.98, "charge": 0.4, "angle_from_the_leaving_atom": 97}, {"atoms": "Si2–Si4", "group": "SiH₃", "length_ang": 2.347, "bond_order": 0.97, "charge": 0.39, "angle_from_the_leaving_atom": 94}, {"atoms": "Si2–O6", "group": "O(O)", "length_ang": 2.207, "bond_order": 0.19, "charge": -0.54, "hydrogen_bonds_accepted": 2, "angle_from_the_leaving_atom": 177}]}, {"point": "intermediate 1", "what": "an adduct", "molecules": "Si₄H₁₁O₂⁻ + 3 H₂O", "free_energy_at_25_C_kJ_per_mol": {"ωB97M-V": 36.4, "PBE0-D3(BJ)": 43.8, "r²SCAN-D4": 36.2, "LC-ωPBE-D3(BJ)": 48.9, "CCSD(T)": 45.2, "ωB97M-V in C-PCM": 31.9}, "energy_without_thermal_terms_by_ωB97M-V_kJ_per_mol": -36.6, "centre": "Si2", "centre's_charge": 0.23, "centre's_neighbours": [{"atoms": "Si2–H5", "group": "H, which leaves", "length_ang": 1.589, "bond_order": 0.71, "charge": -0.28}, {"atoms": "Si2–Si1", "group": "SiH₃", "length_ang": 2.352, "bond_order": 0.94, "charge": 0.36, "angle_from_the_leaving_atom": 87}, {"atoms": "Si2–Si3", "group": "SiH₃", "length_ang": 2.341, "bond_order": 0.96, "charge": 0.37, "angle_from_the_leaving_atom": 87}, {"atoms": "Si2–Si4", "group": "SiH₃", "length_ang": 2.341, "bond_order": 0.97, "charge": 0.37, "angle_from_the_leaving_atom": 88}, {"atoms": "Si2–O6", "group": "O(O)", "length_ang": 1.947, "bond_order": 0.32, "charge": -0.54, "hydrogen_bonds_accepted": 2, "angle_from_the_leaving_atom": 175}]}, {"point": "saddle 2", "what": "Between the two ends of its descents, H5–O6 forms, Si2–H5 breaks, O6–O7 breaks and H24 moves from O9 to O7.", "unstable_mode_per_cm": "649i", "that_mode_mostly_changes": ["H5–O6", "O6–O7"], "free_energy_at_25_C_kJ_per_mol": {"ωB97M-V": 104.4, "PBE0-D3(BJ)": 89.0, "r²SCAN-D4": 57.5, "LC-ωPBE-D3(BJ)": 131.0, "CCSD(T)": 91.8, "ωB97M-V in C-PCM": 97.8}, "energy_without_thermal_terms_by_ωB97M-V_kJ_per_mol": 39.5, "centre": "Si2", "centre's_charge": 0.38, "centre's_neighbours": [{"atoms": "Si2–H5", "group": "H, which leaves", "length_ang": 1.613, "bond_order": 0.53, "charge": -0.13}, {"atoms": "Si2–Si1", "group": "SiH₃", "length_ang": 2.389, "bond_order": 0.86, "charge": 0.29, "angle_from_the_leaving_atom": 152}, {"atoms": "Si2–Si3", "group": "SiH₃", "length_ang": 2.381, "bond_order": 0.9, "charge": 0.31, "angle_from_the_leaving_atom": 88}, {"atoms": "Si2–Si4", "group": "SiH₃", "length_ang": 2.347, "bond_order": 0.96, "charge": 0.33, "angle_from_the_leaving_atom": 102}, {"atoms": "Si2–O6", "group": "O(O)", "length_ang": 1.764, "bond_order": 0.53, "charge": -0.58, "hydrogen_bonds_accepted": 1, "angle_from_the_leaving_atom": 61}], "other_changing_bonds": [{"atoms": "H5–O6", "length_ang": 1.708, "bond_order": 0.23}, {"atoms": "O6–O7", "length_ang": 1.705, "bond_order": 0.7}]}, {"point": "the products' complex", "molecules": "Si₄H₉O⁻ + 4 H₂O", "free_energy_at_25_C_kJ_per_mol": {"ωB97M-V": -392.0, "PBE0-D3(BJ)": -390.9, "r²SCAN-D4": -393.9, "LC-ωPBE-D3(BJ)": -390.4, "CCSD(T)": -403.3, "ωB97M-V in C-PCM": -395.3}, "energy_without_thermal_terms_by_ωB97M-V_kJ_per_mol": -459.8, "centre": "Si2", "centre's_charge": 0.57, "centre's_neighbours": [{"atoms": "Si2–H5", "group": "H(O), which leaves", "length_ang": 3.946, "bond_order": 0, "charge": 0.4}, {"atoms": "Si2–Si1", "group": "SiH₃", "length_ang": 2.362, "bond_order": 0.93, "charge": 0.31}, {"atoms": "Si2–Si3", "group": "SiH₃", "length_ang": 2.361, "bond_order": 0.93, "charge": 0.32}, {"atoms": "Si2–Si4", "group": "SiH₃", "length_ang": 2.361, "bond_order": 0.93, "charge": 0.31}, {"atoms": "Si2–O7", "group": "O", "length_ang": 1.622, "bond_order": 0.89, "charge": -1.01, "hydrogen_bonds_accepted": 3}], "imaginary_modes_counted_as_real_per_cm": ["3i"]}], "barrier": {"at_25_C_kJ_per_mol": {"ωB97M-V": 104.4, "PBE0-D3(BJ)": 89.0, "r²SCAN-D4": 57.5, "LC-ωPBE-D3(BJ)": 131.0, "CCSD(T)": 91.8, "ωB97M-V in C-PCM": 97.8}, "range_over_the_methods_kJ_per_mol": 73.5, "that_range_as_percent_of_ωB97M-V's_barrier": 70, "by_ωB97M-V_it_runs": "from the separate reactants to saddle 2", "its_parts_by_ωB97M-V_kJ_per_mol": {"energy_in_a_vacuum": -35.8, "the_continuum": 75.3, "zero_point_energy": 5.0, "thermal_enthalpy": -2.3, "minus_T_times_entropy": 62.2}, "the_same_rise_by_the_structures'_B3LYP-D4_kJ_per_mol": 102.0}, "rates": [{"celsius": 25, "barrier_by_ωB97M-V_kJ_per_mol": 104.4, "log10_of_the_rate_per_second_with_1_mol_per_L_of_etchant": {"ωB97M-V": -5.5, "PBE0-D3(BJ)": -2.8, "r²SCAN-D4": 2.7, "LC-ωPBE-D3(BJ)": -10.2, "CCSD(T)": -3.3, "ωB97M-V in C-PCM": -4.3}, "log10_of_the_dilute_rate_constant_from_the_separate_reactants_by_ωB97M-V_L_per_mol_s": -5.5}, {"celsius": 80, "barrier_by_ωB97M-V_kJ_per_mol": 115.3, "log10_of_the_rate_per_second_with_1_mol_per_L_of_etchant": {"ωB97M-V": -4.2, "PBE0-D3(BJ)": -1.9, "r²SCAN-D4": 2.7, "LC-ωPBE-D3(BJ)": -8.1, "CCSD(T)": -2.3, "ωB97M-V in C-PCM": -3.2}}], "net_reaction": {"about": "That bond's reaction with the neutral reagent, between separate molecules in the continuum with no explicit water, each at 1 mol/L but for water, which is pure. The path's own products may differ from these, as by taking up water. Against eight measured equilibria, ωB97M-V's net reactions are 28 kJ/mol (109%) too favourable for the four in which HF replaces a borate's OH, and 6 (47%) off on average for the rest.", "smiles": "OO + [SiH3][SiH]([SiH3])[SiH3] >> O + O[Si]([SiH3])([SiH3])[SiH3]", "free_energy_at_25_C_kJ_per_mol": {"ωB97M-V": -391.8, "PBE0-D3(BJ)": -385.7, "r²SCAN-D4": -387.7, "LC-ωPBE-D3(BJ)": -392.3, "CCSD(T)": -401.8, "ωB97M-V in C-PCM": -389.2}, "energy_without_thermal_terms_by_ωB97M-V_kJ_per_mol": -408.0}, "starts_in_the_search": 7610, "series": ["Si–H, with H or SiH₃ on the centre, in which what changes is the number of SiH₃ groups on the centre", "Si–H, with OH or SiH₃ on the centre, in which what changes is the number of SiH₃ groups on the centre", "Si–H, with F or SiH₃ on the centre, in which what changes is the number of SiH₃ groups on the centre", "Si–H, with SiH₃ or GeH₃ on the centre, in which what changes is the number of GeH₃ groups on the centre", "M–H with three M′H₃ groups, in which what changes is the elements M and M′", "Si–H, with SiH₃ or OSiH₃ on the centre, in which what changes is the number of OSiH₃ groups on the centre", "Si(SiH₃)₃–H with each etchant"], "structures_ang": {"the separate cluster": ["Si -0.854 -2.035 -0.219", "Si -0.554 0.232 0.304", "Si -0.176 1.452 -1.663", "Si 1.281 0.477 1.745", "H 0.366 -2.557 -0.890", "H -1.093 -2.835 1.012", "H -2.010 -2.222 -1.136", "H -1.780 0.748 0.977", "H 1.048 0.942 -2.337", "H 0.017 2.896 -1.365", "H -1.322 1.314 -2.602", "H 1.491 1.907 2.096", "H 1.077 -0.292 3.001", "H 2.510 -0.028 1.078"], "the reactants' complex": ["Si 0.737 0.752 2.604", "Si -1.235 -0.180 1.757", "Si -0.811 -2.197 0.645", "Si -2.376 1.316 0.369", "H -2.124 -0.543 2.907", "O 0.462 0.853 -0.487", "O 0.904 2.229 -0.719", "O 2.709 -0.440 -0.627", "O -0.351 0.153 -2.840", "O 1.857 -1.550 -3.049", "H 0.888 2.178 2.220", "H 1.940 -0.001 2.166", "H 0.727 0.707 4.096", "H -2.092 -2.859 0.272", "H -0.065 -3.133 1.532", "H -0.018 -2.005 -0.592", "H -2.573 0.779 -1.001", "H -1.692 2.635 0.284", "H -3.737 1.595 0.916", "H 0.273 2.744 -0.188", "H 1.830 0.066 -0.518", "H 2.773 -1.000 0.161", "H -1.228 -0.243 -2.736", "H -0.077 0.435 -1.896", "H 1.026 -1.023 -3.081", "H 2.253 -1.267 -2.194"], "saddle 1": ["Si -2.062 -0.215 2.169", "Si -0.568 -1.509 0.905", "Si 1.605 -1.921 1.673", "Si -0.937 -1.810 -1.393", "H -1.163 -2.881 1.290", "O 0.297 0.415 0.255", "O 0.499 1.335 1.366", "O 0.940 2.606 -2.992", "O 2.428 0.778 -1.358", "O -1.154 1.912 -1.368", "H -1.560 0.066 3.544", "H -2.426 1.087 1.549", "H -3.338 -0.971 2.351", "H 2.315 -0.689 2.132", "H 2.438 -2.502 0.582", "H 1.656 -2.884 2.811", "H -0.528 -3.192 -1.778", "H -2.393 -1.698 -1.701", "H -0.225 -0.876 -2.304", "H 1.306 0.989 1.788", "H 1.181 3.529 -2.825", "H 0.146 2.442 -2.422", "H 2.045 1.425 -1.986", "H 1.672 0.599 -0.736", "H -0.644 1.338 -0.718", "H -1.531 2.627 -0.834"], "intermediate 1": ["Si 0.971 -0.178 -2.444", "Si 0.887 -0.916 -0.212", "Si -0.794 -2.384 0.497", "Si 2.665 -0.423 1.228", "H 1.700 -2.196 -0.687", "O -0.109 0.706 0.199", "O -0.429 0.820 1.618", "O 1.303 2.978 -0.225", "O -2.455 0.906 -1.131", "O -3.211 0.836 1.508", "H 0.346 1.128 -2.799", "H 2.399 -0.094 -2.870", "H 0.334 -1.205 -3.319", "H -1.224 -3.227 -0.659", "H -2.041 -1.811 1.080", "H -0.248 -3.335 1.512", "H 2.868 -1.533 2.206", "H 3.932 -0.338 0.441", "H 2.582 0.837 2.023", "H -1.419 0.789 1.622", "H 0.788 2.144 -0.074", "H 1.889 3.043 0.544", "H -1.551 0.877 -0.718", "H -2.507 1.769 -1.568", "H -3.152 0.870 0.523", "H -3.522 -0.061 1.704"], "saddle 2": ["Si -2.235 -0.799 -0.681", "Si 0.149 -0.934 -0.764", "Si 0.324 -3.123 -1.687", "Si 0.729 -1.295 1.481", "H 1.575 -0.591 -1.435", "O 0.462 0.702 -1.344", "O -0.733 1.898 -1.122", "O 1.118 3.114 2.228", "O -1.472 2.425 1.417", "O 2.463 2.035 0.018", "H -2.802 0.017 0.432", "H -2.800 -2.171 -0.500", "H -2.837 -0.272 -1.943", "H -0.566 -4.140 -1.049", "H 1.719 -3.648 -1.592", "H -0.017 -3.131 -3.142", "H 2.125 -1.795 1.647", "H -0.179 -2.306 2.096", "H 0.612 -0.056 2.300", "H 1.772 1.542 -0.487", "H 1.634 2.737 1.481", "H 0.189 2.871 2.013", "H -1.819 1.617 1.825", "H -1.280 2.170 0.479", "H 3.111 1.358 0.268", "H -1.243 1.774 -1.938"], "the products' complex": ["Si -0.165 3.039 -0.210", "Si -0.434 0.726 -0.608", "Si -2.763 0.341 -0.640", "Si 0.320 0.362 -2.816", "H 2.480 1.417 1.961", "O 1.702 1.038 2.394", "O 0.340 -0.195 0.479", "O 2.216 -1.927 -0.153", "O -1.024 -1.814 2.039", "O 1.102 -3.643 1.789", "H 1.269 3.446 -0.234", "H -0.719 3.450 1.111", "H -0.871 3.835 -1.255", "H -3.089 -1.075 -0.972", "H -3.395 0.642 0.676", "H -3.426 1.202 -1.660", "H -0.448 1.193 -3.787", "H 1.761 0.706 -2.976", "H 0.163 -1.064 -3.225", "H -0.528 -1.158 1.459", "H 1.579 -3.133 1.097", "H 2.018 -2.266 -1.038", "H 1.498 -1.247 0.036", "H -1.110 -1.375 2.898", "H 0.321 -3.076 1.976", "H 1.203 0.576 1.659"]}, "run_times": ["search by a learned potential (OrbMol-v2) plus a model of solvation (26 atoms): 490 s on 32 vCPUs (AMD EPYC).", "convergence of saddles, with the descents to their ends, by B3LYP-D4 in C-PCM water, in PySCF, 2 runs (26 atoms): 760 to 963 s each on 8 vCPUs (AMD EPYC).", "relaxation of the lowest candidates by B3LYP-D4 in C-PCM water, in PySCF, 3 runs (26 atoms): 337 to 510 s each on 8 vCPUs (AMD EPYC, Intel Xeon).", "vibrations by B3LYP-D4 in C-PCM water, in PySCF, 7 runs (14 to 26 atoms): 98 to 905 s each on 16 vCPUs (AMD EPYC).", "search by a learned potential (OrbMol-v2) plus a model of solvation, 3 runs (12 to 15 atoms): 21 to 329 s each on 16 vCPUs (AMD EPYC).", "relaxation of the lowest candidates by B3LYP-D4 in C-PCM water, in PySCF, 5 runs (3 to 15 atoms): 17 to 139 s each on 4 vCPUs (AMD EPYC).", "vibrations by B3LYP-D4 in C-PCM water, in PySCF, 3 runs (3 to 12 atoms): 7 to 170 s each on 4 vCPUs (AMD EPYC).", "search by a learned potential (OrbMol-v2) plus a model of solvation, 2 runs (3 to 4 atoms): 10 to 60 s each on 4 vCPUs (AMD EPYC).", "def2-TZVPD single points in PySCF, in four functionals in SMD water, and in ωB97M-V also in C-PCM and a vacuum, 10 runs (3 to 26 atoms): 18 to 914 s each on 4 vCPUs (AMD EPYC, Intel Xeon)."]}